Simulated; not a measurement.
{"formula": "NaTlB2Cl8", "space_group": "R-3", "property": "electric field gradients and quadrupole couplings", "method": {"name": "r²SCAN+rVV10", "program": "dft", "known_error": "In our tests on 74 crystals, 83 quadrupole couplings of various elements lay typically 10% from the measured ones, and within 25% four times in five, though small ones can be far off."}, "notes": ["The gradients are for atoms at rest. Vzz is the tensor's principal value of largest size. A coupling is the size of eQVzz/h, for the isotope's tabulated quadrupole moment Q (Stone, IAEA, INDC(NDS)-0833, 2021). A site's number counts its element's sites in the structure's order.", "Spin–orbit coupling is left out, which can move the gradients at and beside Tl. In our tests it moved some heavy elements' by next to nothing, and Bi's in Bi₂Se₃ by over half.", "We haven't compared a gradient at Tl with measurement, so the known error doesn't cover it.", "The remaining notes are on the crystal's structure and ground state.", "Without spin–orbit coupling, the gap in r²SCAN+rVV10 of a halide of Tl or Pb is typically about 10% too narrow.", "With spin–orbit coupling a gap in r²SCAN+rVV10 is usually too narrow, so it needn't be nearer the real one than the gap without."], "structure": {"cell": {"a": 6.024, "c": 26.328}, "sites": [["Na", "3a", 0, 0, 0], ["Tl", "3b", 0, 0, 0.5], ["B", "6c", 0, 0, 0.2462], ["Cl", "6c", 0, 0, 0.176], ["Cl", "18f", 0.0266, 0.3045, 0.2696]], "relaxed_in": "r²SCAN+rVV10", "starting_structure": "a calculated one from the Alexandria database"}, "values": {"sites": {"Na": {"Vzz_1e21_V_per_m2": -0.131, "asymmetry": 0.0, "isotope": "23Na", "quadrupole_coupling_size_MHz": 0.33, "highest_NQR_line_MHz": 0.165}, "Tl": {"Vzz_1e21_V_per_m2": -1.42, "asymmetry": 0.0}, "B": {"Vzz_1e21_V_per_m2": -0.145, "asymmetry": 0.0, "isotope": "11B", "quadrupole_coupling_size_MHz": 0.142, "highest_NQR_line_MHz": 0.071}, "Cl1": {"Vzz_1e21_V_per_m2": 21.4, "asymmetry": 0.0, "Vzz_axis": "along c (towards a neighbouring B)", "isotope": "35Cl", "quadrupole_coupling_size_MHz": 42.3, "highest_NQR_line_MHz": 21.1}, "Cl2": {"Vzz_1e21_V_per_m2": 21.3, "asymmetry": 0.17, "Vzz_axis": "towards a neighbouring B", "isotope": "35Cl", "quadrupole_coupling_size_MHz": 42.2, "highest_NQR_line_MHz": 21.2}}}, "ground_state": {"method": "r²SCAN+rVV10", "program": "dft", "energy_above_hull_meV_per_atom": 0, "magnetic_order": "none"}, "notes_on_the_results": {"notes": ["By Löwdin's projections, Cl1's p orbital along the axis of Vzz holds 1.48 electrons, and the two across it 1.88 each on average; Cl2's p orbital along the axis of Vzz holds 1.49 electrons, and the two across it 1.91 each on average. These counts move charge from anions to cations, so they compare only between sites with like neighbours, and to about 0.03 electron. In our tests such counts followed large changes of a gradient, but not always those of about 10%."]}, "run_times": {"this_property": ["r²SCAN+rVV10 single point with electric field gradients (12 atoms, 196 k-points): 10 s on 16 vCPUs (Intel Xeon).", "r²SCAN+rVV10 single point (12 atoms, 196 k-points): 8 s on 16 vCPUs (Intel Xeon).", "Together these used 4.8 vCPU-minutes."]}}